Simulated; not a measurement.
{"formula": "BaLa2CoS5", "space_group": "I4/mcm", "property": "lattice thermal conductivity", "of": {"temperature_K": 600}, "method": {"name": "the phonons' Boltzmann equation with three-phonon, four-phonon and isotope scattering but none by spins, and wave-like tunnelling between branches, on forces from r²SCAN", "program": "The DFT code, phono3py 4.13 and FourPhonon 1.3, with our own scripts for the force constants", "known_error": "In our test of r²SCAN near 300 K on 7 crystals with such strongly damped phonons, it was typically a factor of 1.4 from the measured value, and mostly too low. None of those was a metal or a magnet, or held hydrogen."}, "notes": ["The conductivity is a mean over directions, for the perfect lattice as it is at 0 K, whether or not that survives to this temperature.", "The force constants were fitted to the forces in 66 randomly displaced supercells, with Born charges found by perturbation theory with PBEsol+U, on the crystal as relaxed in that, with a U of 3.32 eV on Co.", "The forces are those of the antiferromagnetic state that was calculated, at 0 K. Heat that the spins carry is left out, and so is their scattering of phonons. That scattering would lower the lattice's part, above all where the spins are disordered. In our test at 300 K, MnF₂, MnO and MnTe, and NiO and Fe₂O₃ with a U, came out at 0.7 to 1.4 times their measured conductivities, but Cr₂O₃ at 3.4 times.", "The strongest bonds set the cubic forces' share, which says little of a loosely held atom.", "The carriers' medians are weighted by the heat that each mode carries, and that of the free path needn't be the product of the other two. These medians follow whichever modes still carry the heat, so more scattering can raise them.", "Branches are counted from the lowest at each wavevector.", "The phonons' mesh has 490 wavevectors, and a listed mode's share of the heat is that of all its equivalent wavevectors together. The modes nearest Γ also stand for the longer waves that the mesh misses, so their shares, and those of the lowest frequencies, depend on the mesh.", "Tunnelling between branches is in the conductivity, and is left out of the shares of the heat and of the medians.", "The grains' walls are taken to scatter every phonon.", "An element's sites are numbered in the order in which the structure lists them.", "The heat capacity and the diffusivity too are the vibrations' alone.", "Wavevectors q are in the reciprocal axes of the conventional cell.", "The remaining notes are on the crystal's structure and ground state.", "r²SCAN can choose the wrong magnetic order, or give one to a crystal that really has none."], "caution": "Some of these results are doubtful; see the notes after them.", "structure": {"cell": {"a": 7.985, "c": 13.603}, "sites": [["Ba", "4a", 0, 0, 0.25], ["La", "8h", 0.1643, 0.6643, 0], ["Co", "4b", 0, 0.5, 0.25], ["S", "4c", 0, 0, 0], ["S", "16l", 0.147, 0.647, 0.3624]], "relaxed_in": "r²SCAN", "starting_structure": "a measured one from the Crystallography Open Database"}, "values": {"conductivity_W_per_m_K": 0.86, "conductivity_by_axis_W_per_m_K": {"a": 0.86, "b": 0.86, "c": 0.86}, "isotopically_pure_conductivity_W_per_m_K": 0.86, "conductivity_in_100_nm_grains_W_per_m_K": 0.76, "frequency_below_which_heat_is_carried_in_100_nm_grains_cm-1": {"50%": 45, "90%": 151}, "percent_of_heat_by_the_lowest_three_branches_in_100_nm_grains": 65, "lattice_thermal_diffusivity_mm2_per_s": 0.51, "isochoric_heat_capacity_MJ_per_m3_K": 1.69, "heat_carriers": {"median_free_path_nm": 8.7, "median_speed_km_per_s": 2.4, "median_lifetime_ps": 3.4, "percent_of_heat_capacity_that_carries_half_the_heat": 0.57}, "frequency_below_which_heat_is_carried_cm-1": {"50%": 40, "90%": 136}, "percent_of_heat_by_frequency_cm-1": {"0 to 25": 25, "25 to 50": 38, "50 to 75": 11, "75 to 100": 10, "100 to 125": 5, "125 to 150": 3, "150 to 175": 2, "175 to 200": 1, "200 to 225": 1, "over 225": 4}, "percent_of_heat_by_branch": {"1": 23, "2": 25, "3": 24, "4": 1, "5": 1, "6": 0, "7 to 54": 28}, "modes_that_carry_the_most_heat": [{"branch": 3, "at": "q = (1/7, 0, 0)", "equivalent_wavevectors": 4, "frequency_cm-1": 27, "speed_km_per_s": 4.4, "lifetime_ps": 11, "percent_of_heat": 5.5}, {"branch": 2, "at": "q = (1/7, 0, 0)", "equivalent_wavevectors": 4, "frequency_cm-1": 17, "speed_km_per_s": 2.8, "lifetime_ps": 25, "percent_of_heat": 5.0}, {"branch": 1, "at": "q = (1/7, 0, 1/5)", "equivalent_wavevectors": 8, "frequency_cm-1": 20, "speed_km_per_s": 2.5, "lifetime_ps": 17, "percent_of_heat": 4.3}, {"branch": 3, "at": "q = (1/7, 0, 1/5)", "equivalent_wavevectors": 8, "frequency_cm-1": 36, "speed_km_per_s": 4.4, "lifetime_ps": 5.1, "percent_of_heat": 4.0}, {"branch": 3, "at": "q = (0, 0, 1/5)", "equivalent_wavevectors": 2, "frequency_cm-1": 23, "speed_km_per_s": 4.6, "lifetime_ps": 19, "percent_of_heat": 4.0}, {"branch": 2, "at": "q = (1/7, 0, 1/5)", "equivalent_wavevectors": 8, "frequency_cm-1": 21, "speed_km_per_s": 2.7, "lifetime_ps": 12, "percent_of_heat": 3.5}, {"branch": 3, "at": "q = (1/7, 1/7, 1/5)", "equivalent_wavevectors": 8, "frequency_cm-1": 45, "speed_km_per_s": 4.1, "lifetime_ps": 3.5, "percent_of_heat": 2.2}, {"branch": 3, "at": "q = (1/7, 1/7, 0)", "equivalent_wavevectors": 4, "frequency_cm-1": 39, "speed_km_per_s": 4.3, "lifetime_ps": 5.5, "percent_of_heat": 2.2}], "heat_capacity_weighted_anharmonic_linewidth_percent_of_frequency": 6.9, "cubic_forces_at_classical_thermal_displacements_percent_of_harmonic": 26, "four_phonon_percent_of_heat_carrying_phonons_scattering": 14, "tunnelling_percent_of_conductivity": 31}, "ground_state": {"method": "r²SCAN", "program": "dft", "energy_above_hull_meV_per_atom": 0, "magnetic_order": "antiferromagnetic"}, "notes_on_the_results": {"notes": ["The conductivity would be 13% higher without four-phonon scattering, and unchanged in the relaxation-time approximation.", "Our own correction for the longest sound waves, which phono3py's mesh samples poorly, gives 10% of the conductivity.", "Tunnelling isn't calculated again for the mean values without four-phonon scattering, with one isotope of each element and in grains, but is held at 0.27 W/(m K).", "By the fitted force constants, the lowest optical mode at Γ is 61 cm⁻¹, with 64% of its kinetic energy on Ba and 32% on La; and the lowest mode of the waves that double the cell, at q = (1/2, 0, 1/2), is 51 cm⁻¹, with 47% of its kinetic energy on Ba, 33% on La and 14% on S (10% on S2).", "At 600 K its phonons are strongly damped. Heat then also shifts their frequencies, which is left out, and can change the value by a third or more.", "A separate calculation of its harmonic spectrum, by frozen waves, found no imaginary mode at its own wavevectors.", "The remaining notes are on the crystal's structure and ground state.", "Without a U, the gap in r²SCAN of a compound with moments on an open d shell can be several times too narrow."]}, "run_times": {"this_property": ["Drawing of randomly displaced supercells: 2 s on 4 vCPUs (Intel Xeon).", "r²SCAN single point, 31 runs (spin-polarised): from 43 s (90 atoms, 4 k-points) to 5.1 min (90 atoms, 12 k-points) on 16 vCPUs, summing to 42 min.", "r²SCAN single point, 28 runs (spin-polarised): from 52 s to 6.9 min (both of those: 54 atoms, 4 k-points) on 4 vCPUs, summing to 75 min.", "r²SCAN single point, 11 runs (spin-polarised): from 4 s to 5 s (both of those: 90 atoms, 4 k-points) on one H100 GPU, summing to 55 s.", "PBEsol+U single point, 5 runs (18 atoms, spin-polarised): from 8 s (16 k-points, light settings) to 64 s (5×5×5 k-mesh) on 4 vCPUs, summing to 2.3 min.", "PBEsol+U search for the lowest filling of the orbitals, 2 runs (18 atoms, 2×2×2 k-mesh, spin-polarised, light settings): 6 to 22 s each on 4 vCPUs (AMD EPYC).", "PBEsol+U relaxation (18 atoms, 3×3×3 k-mesh, spin-polarised, 6 steps): 32 s on 4 vCPUs (AMD EPYC 9R45).", "PBEsol+U single point with band energies, 2 runs (18 atoms, 5×5×5 k-mesh, spin-polarised): 90 s (bands at 27 k-points) and 6.3 min (bands at 42 k-points) on 4 vCPUs.", "PBEsol+U DFPT permittivity and Born charges with their ground state (18 atoms, 75 k-points, 144-point k-mesh for the field's response in a reduced basis, spin-polarised): 5.8 min on 16 vCPUs (AMD EPYC).", "phono3py and FourPhonon, phonon Boltzmann transport with three-phonon scattering and randomly sampled four-phonon processes, after a fit of force constants to given forces (18 atoms, 490 three-phonon q-points): 3.0 min on 16 vCPUs (AMD EPYC).", "Together these used 19 vCPU-hours and 55 s of an H100."]}}